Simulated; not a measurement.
{"formula": "Se2S", "space_group": "P1", "property": "infrared spectrum", "method": {"name": "r²SCAN+rVV10, from the harmonic vibrations at Γ and the Born charges, with the response to a field in r²SCAN", "program": "dft", "known_error": "In our tests of r²SCAN on 200 measured infrared and Raman lines of 41 crystals, half of the frequencies were within 1.6% and nine in ten within 7%, soft ones worst, but no intensity was compared with a measurement."}, "notes": ["By symmetry, the optical modes are 15A, seen in both Raman and infrared spectra.", "Only a few kinds of bond are examined in naming a mode's motion, so it may also stretch others.", "The lines are at their harmonic, transverse frequencies. Stability away from Γ wasn't calculated. Intensities are areas, averaged over directions and for a mole of the formula as it's written. A relative one has the largest as 100. Only the main shares of the kinetic energy are given.", "The remaining notes are on the crystal's structure and ground state.", "The gap in r²SCAN+rVV10 is typically 20 to 30% too narrow, by our tests."], "caution": "The crystal's structure or ground state is in some doubt; see the notes after the results.", "values": {"infrared_active_lines": 15, "strongest_line_cm-1": 356, "its_intensity_km_per_mol": 8.05, "total_intensity_km_per_mol": 20.9, "highest_polar_longitudinal_frequency_cm-1": 377, "lines": [{"frequency_cm-1": 41, "symmetry": "A", "relative_intensity": 0, "raman_active": true, "kinetic_energy": "Se 79%, S 21%"}, {"frequency_cm-1": 45, "symmetry": "A", "relative_intensity": 1, "raman_active": true, "kinetic_energy": "Se 86%"}, {"frequency_cm-1": 56, "symmetry": "A", "relative_intensity": 1, "raman_active": true, "kinetic_energy": "Se 76%, S 24%"}, {"frequency_cm-1": 94, "symmetry": "A", "relative_intensity": 0, "raman_active": true, "kinetic_energy": "Se 93%"}, {"frequency_cm-1": 102, "symmetry": "A", "relative_intensity": 1, "raman_active": true, "kinetic_energy": "Se 79%, S 21%"}, {"frequency_cm-1": 117, "symmetry": "A", "relative_intensity": 9, "raman_active": true, "kinetic_energy": "Se 76%, S 24%"}, {"frequency_cm-1": 131, "symmetry": "A", "relative_intensity": 2, "raman_active": true, "kinetic_energy": "Se 52%, S 48%"}, {"frequency_cm-1": 152, "symmetry": "A", "relative_intensity": 0, "raman_active": true, "kinetic_energy": "Se 75%, S 25%"}, {"frequency_cm-1": 196, "symmetry": "A", "relative_intensity": 20, "raman_active": true, "kinetic_energy": "S 72%, Se 28%"}, {"frequency_cm-1": 228, "symmetry": "A", "relative_intensity": 5, "raman_active": true, "kinetic_energy": "Se 97%", "motion": "stretches Se–Se"}, {"frequency_cm-1": 255, "symmetry": "A", "relative_intensity": 33, "raman_active": true, "kinetic_energy": "Se 98%", "motion": "stretches Se–Se"}, {"frequency_cm-1": 314, "symmetry": "A", "relative_intensity": 51, "raman_active": true, "kinetic_energy": "S 69%, Se 31%", "motion": "stretches Se–S"}, {"frequency_cm-1": 351, "symmetry": "A", "relative_intensity": 32, "raman_active": true, "kinetic_energy": "S 73%, Se 27%", "motion": "stretches Se–S"}, {"frequency_cm-1": 356, "symmetry": "A", "relative_intensity": 100, "raman_active": true, "kinetic_energy": "S 69%, Se 31%", "motion": "stretches Se–S"}, {"frequency_cm-1": 377, "symmetry": "A", "relative_intensity": 3, "raman_active": true, "kinetic_energy": "S 78%, Se 22%", "motion": "stretches Se–S"}]}, "structure": {"cell": {"a": 5.68, "b": 5.726, "c": 5.584, "alpha": 81.74, "beta": 88.68, "gamma": 78.94}, "sites": [["Se", "1a", 0, 0, 0], ["Se", "1a", 0.0288, 0.5848, 0.1151], ["Se", "1a", 0.4522, 1.001, 0.5598], ["Se", "1a", 0.631, 0.5391, 0.1909], ["S", "1a", 0.0604, 0.0471, 0.6067], ["S", "1a", 0.5773, 0.6106, 0.5678]], "relaxed_in": "r²SCAN+rVV10", "starting_structure": "a calculated one from the Alexandria database"}, "ground_state": {"method": "r²SCAN+rVV10", "program": "dft", "energy_above_hull_meV_per_atom": 59, "magnetic_order": "none"}, "notes_on_the_results": {"notes": ["The Born charges, as means over directions and each element's atoms, are 0.11 for Se and −0.21 for S. A line's dipole needn't follow from the mean Born charges, since their principal values run from −0.41 to 0.56 for Se and from −0.48 to 0.13 for S.", "The remaining notes are on the crystal's structure and ground state.", "The crystal's relaxation moved far from the starting structure.", "Another structure of this formula, one built by analogy with a form of TeSe₂, in space group C2, lies 24 meV per atom below the crystal."]}, "run_times": {"this_property": ["r²SCAN+rVV10 finite-difference Γ-point phonons with their ground state (6 atoms, 144 k-points): 92 s on 16 vCPUs (AMD EPYC).", "r²SCAN DFPT permittivity and Born charges with their ground state (6 atoms, 144 k-points, further k-points of its own for the field's response): 60 s on 16 vCPUs (AMD EPYC).", "Together these used 41 vCPU-minutes."]}}